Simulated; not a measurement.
{"formula": "Li2GeMo3O8", "space_group": "P6_3mc", "property": "surface energy and band edges", "of": {"face": "(0 0 0 1)", "terminations": ["Li, with 3 O at 0.33 Å beneath it as cut", "Li, with Ge at 0.13 Å beneath it as cut"]}, "method": {"name": "r²SCAN+U (U = 2.7 eV on Mo) on a slab", "program": "our DFT code"}, "notes": ["The slab's two sides differ, so its energy and stress are their means, and any pair of numbers is in the order of the terminations.", "With a U, the d or f electrons at a face may have several states, and no other was sought.", "The slab is bare and stoichiometric. A learned potential (PET-OMat) chose its cut.", "The remaining notes are on the crystal's structure and ground state.", "In r²SCAN+U, our DFT code puts Mo₂O₃, of which our lists have no measured sample, 0.2 eV per Mo below a mixture of Mo and MoO₂, with the metal at its fitted energy. VASP, whose U acts on other orbitals, puts it 0.1 eV above. So the energy of a reaction in which trivalent Mo changes its valence is unsure by a few tenths of an eV per Mo, which can bear on the energy above the hull.", "A U works against bonds between atoms of Mo or W, and favours moments in their place. There are such bonds in this crystal, whose energy above the hull may therefore be much too high, unless the competing phases have them too.", "In our tests on oxides, the gap in r²SCAN with a U missed measured ones by 0.5 eV on average, and was about as often too wide as too narrow."], "caution": "Some of these results are doubtful; see the notes after them.", "structure": {"cell": {"a": 5.721, "c": 10.029}, "sites": [["Li", "2a", 0, 0, 0], ["Li", "2b", "1/3", "2/3", 0.0947], ["Ge", "2b", "1/3", "2/3", 0.4869], ["Mo", "6c", 0.1906, 0.8094, 0.772], ["O", "2a", 0, 0, 0.183], ["O", "2b", "1/3", "2/3", 0.9136], ["O", "6c", 0.1696, 0.8304, 0.3904], ["O", "6c", 0.4797, 0.5203, 0.6279]], "relaxed_in": "r²SCAN+U (U = 2.7 eV on Mo)", "starting_structure": "a measured one from the Crystallography Open Database", "slab": {"atoms": 84, "thickness_A": 30.1, "surface_cell": {"a": 5.72, "b": 5.72, "gamma": 120.0}}}, "values": {"mean_surface_energy_J_per_m2": null, "ionisation_energy_eV": null, "electron_affinity_eV": null}, "ground_state": {"method": "r²SCAN+U", "program": "our DFT code", "energy_above_hull_meV_per_atom": 119, "magnetic_order": "none"}, "notes_on_the_results": {"notes": ["As cut, the slab has an electric field inside, from a polar cut or from charge that passes between its sides, and it wasn't relaxed. Another termination of this face needn't have one. Such a field tilts a slab's levels, and makes its energy depend on its thickness. So its figures are unreliable, and none is given as a value.", "The cut breaks 10.6 Ge–O (2.03 Å) and 7.1 Li–O (1.82 to 1.83 Å) bonds per nm², for the two new faces together."], "on_the_method": {"known_error": "None applies, since it gives no value."}}, "run_times": {"this_property": ["The learned potential PET-OMat, first guess at the structure, which DFT may not use (28 atoms): 12 s on 4 vCPUs (AMD EPYC).", "The learned potential PET-OMat, screening and relaxations of candidate slabs, 5 runs: from 9 s (at most 128 atoms) to 16 min (at most 200 atoms, 6 faces) on 16 vCPUs (AMD EPYC), summing to 34 min.", "Our DFT code, r²SCAN+U single point, 12 runs: from 16 s (28 atoms, 52 k-points) to 5.3 min (252 atoms, 4 k-points, cell with vacuum) on 16 vCPUs (Intel Xeon), summing to 22 min.", "Our DFT code, r²SCAN+U single point, 2 runs (28 atoms): 24 s (48 k-points) and 76 s (105 k-points) on 4 vCPUs (Intel Xeon).", "Our DFT code, r²SCAN+U relaxation in a fixed cell, 5 runs (cell with vacuum): from 3.0 min (84 atoms, 6 k-points, 12 steps) to 17 min (140 atoms, 12 k-points, 19 steps) on 16 vCPUs (Intel Xeon), summing to 50 min.", "Our DFT code, r²SCAN+U single point with band energies, 2 runs (cell with vacuum): 10 min (140 atoms, 15 k-points, bands at 22 k-points) and 13 min (252 atoms, 4 k-points, bands at 12 k-points) on 16 vCPUs (Intel Xeon).", "Our DFT code, r²SCAN+U single point with band energies, 2 runs (28 atoms, bands at 1 k-point): 16 s (32 k-points) and 29 s (75 k-points) on 4 vCPUs (Intel Xeon).", "Our DFT code, HSE06 single point with band energies (28 atoms, 75 k-points, bands at 1 k-point): 19 s on 16 vCPUs (AMD EPYC).", "Our DFT code, HSE06 single point, 2 runs (cell with vacuum): 5.5 min (84 atoms, 6 k-points) and 5.5 min (168 atoms, 2 k-points) on 16 vCPUs (Intel Xeon).", "Together these used 38 vCPU-hours.", "These runs were for 4 cuts of its faces together."]}}